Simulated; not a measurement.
{"formula": "CuAgZn2", "space_group": "I-4m2", "property": "optical response and colour of a metal", "method": {"name": "r²SCAN", "program": "dft", "known_error": "In our tests on 21 metals, its reflectance near 633 nm missed the measured one by 4 percentage points in the median, but by 19 to 28 in copper, TiN and AuAl₂, and in an earlier test by 38 in VN."}, "notes": ["The spectrum is that of independent particles, without local fields or spin–orbit coupling. The free electrons' damping isn't calculated, but taken as 0.1 eV. The transitions between bands are smeared by 0.1 eV, and their lifetimes, which would smooth peaks and dips, are left out.", "A reflectance is a flat surface's at normal incidence, and the colour is that of its mirror reflection in daylight. They and ε are means over polarisations. The film is free-standing and has that mean ε, and the sunlight is AM1.5G. The sphere is far smaller than the wavelength, and a value for a range is a mean over photon energy. The dip is the lowest clear local minimum from 390 to 750 nm, and its place is only rough.", "r²SCAN puts the filled d bands of Cu and Ag too high, so any transitions from them begin too low, in a true metal by some tenths of an eV.", "The lowest plasmon is taken as the first energy at which ε₁ rises through zero with an ε₂ under 2, or under 5 if that zero is sharp. The strongest peak of energy loss can lie far higher. Over 8 eV ε₁ often grazes zero, so the plasmon can be many eV wide, and another zero could have counted. Its energy hasn't been tested against measurement."], "caution": "The crystal's structure or ground state is in some doubt; see the notes after the results.", "values": {"unscreened_plasma_energy_of_free_electrons_eV": 8.74, "least_unscreened_plasma_energy_over_polarisations_eV": 7.2, "polarisation_of_plasmon_and_onset": "across c", "lowest_plasmon_eV": 10.06, "interband_onset_eV": null, "reflectance_percent": {"450 nm": 61, "550 nm": 72, "633 nm": 74, "650 nm": 75}, "permittivity_at_633_nm": {"ε1": -15, "ε2": 13}, "dip_in_reflectance": {"wavelength_nm": 430, "reflectance_percent": 60}, "interband_ε2": {"0.5 eV": 8.9, "0.75 eV": 19, "1 eV": 39, "1.25 eV": 26, "1.5 eV": 9.6, "2 eV": 12, "3 eV": 11, "5 eV": 3.7}, "plasmonic_quality_−ε1/ε2_at_633_nm": 1.2, "colour_CIELAB": {"L*": 87, "a*": -1, "b*": 8, "C*": 8}, "sunlight_absorbed_by_an_opaque_piece_percent": 20, "daylight_through_a_10_nm_film_percent": 29, "width_of_hyperbolic_range_eV": 0.0, "absorption_of_a_small_sphere_in_water_um2_per_um3": {"400 to 700 nm": 18, "700 to 1350 nm": 1.6}, "mean_interband_ε2_from_800_to_2500_nm": 22}, "structure": {"cell": {"a": 3.735, "c": 8.058}, "sites": [["Cu", "2a", 0, 0, 0], ["Ag", "2c", 0, 0.5, 0.25], ["Zn", "2b", 0, 0, 0.5], ["Zn", "2d", 0, 0.5, 0.75]], "relaxed_in": "r²SCAN", "starting_structure": "a calculated one from the Alexandria database"}, "ground_state": {"method": "r²SCAN", "program": "dft", "energy_above_hull_meV_per_atom": 64, "magnetic_order": "none"}, "notes_on_the_results": {"notes": ["The free electrons' plasma energy is 8.74 eV (9.4 across c and 7.2 along c). The plasmon is given for light polarised across c, where the crystal conducts best. With the transitions between bands, the lowest plasmon lies at 10.06 eV, where that polarisation's ε₁ rises through zero and ε₂, with the free electrons' part, is 1.7.", "Up to 8 eV, the mean ε₂ of the transitions between bands has local peaks of 39 at 1.0 eV and 12 at 2.0 eV. For light polarised across c, the ε₂ of the transitions between bands is already over 1 at 0.3 eV, the lowest energy that is looked at, so no onset is given. A clear window, in which it stays under 1 just above the plasmon, is looked for only where the plasmon lies under 5 eV.", "The absorption of a small sphere of it in water has no strong, clear peak between 0.5 and 5 eV, but rises to 147 μm² per μm³ by 5 eV. The sphere's plasmon needs ε₁ near −3.5 and a small ε₂.", "The remaining notes are on the crystal's structure and ground state.", "Another structure of this formula, one from Alexandria in space group P4/mmm, lies 39 meV per atom below the crystal."]}, "run_times": {"this_property": ["r²SCAN single point with independent-particle optics (4 atoms, 1,024 k-points, 51 bands, k·p interpolation between the k-points): 30 s on 4 vCPUs (Intel Xeon)."]}}